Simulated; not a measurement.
{"formula": "CmCuZnP2", "space_group": "P3m1", "property": "electric field gradients and quadrupole couplings", "method": {"name": "r²SCAN", "program": "dft", "known_error": "In our tests on 74 crystals, none a known magnet or with a U, 83 quadrupole couplings lay typically 10% from the measured ones, but small ones can be far off, and in four salts with nearly degenerate d orbitals Fe's Mössbauer splittings were mostly 1.6 to 3 times too large."}, "notes": ["The gradients are for atoms at rest. Vzz is the tensor's principal value of largest size. A coupling is the size of eQVzz/h, for the isotope's tabulated quadrupole moment Q (Stone, IAEA, INDC(NDS)-0833, 2021). A site's number counts its element's sites in the structure's order.", "Spin–orbit coupling is left out, which can move the gradients at and beside Cm. In our tests it moved some heavy elements' by next to nothing, and Bi's in Bi₂Se₃ by over half.", "The gradients are those of the magnetic state, whose order, uneven filling of the orbitals or slight distortion can give a site a gradient or an asymmetry that the structure's symmetry forbids. Where it makes a site's atoms differ, the largest is given. An NQR line leaves out the hyperfine field of that order, which would split it.", "The remaining notes are on the crystal's structure and ground state.", "Nearly all the compounds of Cm from which the hull is built are copies of like elements' compounds, so a missing competing phase is likelier than usual.", "r²SCAN can choose the wrong magnetic order in a metal."], "caution": "Some of these results are doubtful; see the notes after them.", "values": {"sites": {"Cm": {"Vzz_1e21_V_per_m2": null}, "Cu": {"Vzz_1e21_V_per_m2": 2.16, "asymmetry": 0.0, "Vzz_axis": "along c (towards a neighbouring P)", "isotope": "63Cu", "quadrupole_coupling_size_MHz": 11.5, "highest_NQR_line_MHz": 5.74}, "Zn": {"Vzz_1e21_V_per_m2": -0.54, "asymmetry": 0.0, "isotope": "67Zn", "quadrupole_coupling_size_MHz": 1.6, "highest_NQR_line_MHz": 0.479}, "P1": {"Vzz_1e21_V_per_m2": -0.78, "asymmetry": 0.0}, "P2": {"Vzz_1e21_V_per_m2": 0.84, "asymmetry": 0.0}}}, "structure": {"cell": {"a": 3.982, "c": 6.606}, "sites": [["Cm", "1a", 0, 0, 0], ["Cu", "1b", "1/3", "2/3", 0.3475], ["Zn", "1c", "2/3", "1/3", 0.6094], ["P", "1b", "1/3", "2/3", 0.7253], ["P", "1c", "2/3", "1/3", 0.2467]], "relaxed_in": "r²SCAN", "starting_structure": "a guess, made by putting other elements into another crystal's structure, with its cell estimated from like compounds, by learned potentials and a fit to DFT's volumes"}, "ground_state": {"method": "r²SCAN", "program": "dft", "energy_above_hull_meV_per_atom": 0, "magnetic_order": "ferromagnetic", "kind_of_order_is_decided_in_this_method": false}, "notes_on_the_results": {"notes": ["In 10²¹ V/m², Vzz comes out as +1.98 (asymmetry 0.00) at Cm. That isn't given as a value, since the f shell may be partly filled, and this calculation can't be relied on for which of its orbitals are filled.", "By Löwdin's projections, Cu's d orbitals hold 9.74 electrons, and dxy + dx²−y² − (dxz + dyz)/2 − dz² is +0.01, with z along the axis of Vzz. These counts move charge from anions to cations, so they compare only between sites with like neighbours, and to about 0.03 electron. A positive imbalance makes Vzz more positive, but uneven p orbitals, which aren't counted, often outweigh it.", "At Zn, P1 and P2, a coarser mesh of k-points may change the gradient by up to a quarter, or by 0.04 × 10²¹ V/m² where it is small.", "The remaining notes are on the crystal's structure and ground state.", "The magnetic order is undecided, since the lowest states are too close to rank with confidence.", "The gap depends on the order: in r²SCAN and on the same k-points, another state, with opposed spins and no net moment, has a gap of 0.25 eV."]}, "run_times": {"this_property": ["r²SCAN single point with electric field gradients, 2 runs (5 atoms, spin-polarised): 78 s (2,430 k-points) and 4.0 min (5,616 k-points) on 16 vCPUs (Intel Xeon).", "r²SCAN single point (5 atoms, 1,536 k-points, spin-polarised): 4.2 min on 4 vCPUs (Intel Xeon).", "Together these used 1.7 vCPU-hours."]}}